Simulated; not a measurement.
{"formula": "SrIn2Se4", "space_group": "Fddd", "property": "point defect", "of": {"defect": "Sn on In's site", "site": ["In", "32h", 0.1248, 0.2506, 0.4888]}, "method": {"name": "HSE06 supercell at one k-point, with the atoms held where r²SCAN+rVV10 left them after a search in PBEsol, and corrected for its size", "program": "VASP 6.6.1, with our DFT code for the band gap and the permittivities, and pydefect 0.10.1 for the correction", "known_error": "Twenty donors' levels were 0.13 eV from measured ones on average, but the eight deeper than 0.1 eV were 0.3 off and the worst 1.2."}, "notes": ["Charges from +1 to −1 were calculated, in a supercell of 56 atoms whose images lie 12.9 Å apart. There, at one mean-value k-point, away from Γ, VASP relaxed twelve defect structures with PBEsol, and then, with r²SCAN+rVV10, the best at each charge that the defect held. A relaxation stops, often at its first step in the second functional, once it is predicted to gain under 4 meV more in the first or 8 meV in the second, and that gain is counted. One that runs out of steps may have up to 50 meV left. The size correction (after Kumagai and Oba) uses a static permittivity of 8.7 to 11.7 by axis. Of two sites it is on the one that is lowest at a charge of +1, by 0.04 eV in PBEsol. Its other charges were started only there, and on another site its levels may differ.", "Only the nearest neighbours are listed, so longer bonds may be left out.", "The remaining notes are on the crystal's structure and ground state.", "The gap in r²SCAN+rVV10 is typically 20 to 30% too narrow, by our tests."], "caution": "Some of these results are doubtful; see the notes after them.", "values": {"host_band_gap_eV": 2.55, "stable_charges": [1, 0, -1], "transition_levels": [{"charges": "+1/0", "above_valence_band_eV": 1.94, "below_conduction_band_eV": 0.61}, {"charges": "0/-1", "above_valence_band_eV": 2.06, "below_conduction_band_eV": 0.49}]}, "structure": {"origin_choice": 2, "cell": {"a": 13.551, "b": 21.907, "c": 21.977}, "sites": [["Sr", "8a", 0.125, 0.125, 0.125], ["Sr", "8b", 0.125, 0.125, 0.625], ["Sr", "16f", 0.125, 0.3722, 0.125], ["In", "32h", 0.0883, 0.0001, 0.9458], ["In", "32h", 0.1248, 0.2506, 0.4888], ["Se", "32h", 0.0014, 0.0901, 0.4999], ["Se", "32h", 0.0012, 0.3409, 0.2498], ["Se", "32h", 0.0094, 0.0014, 0.1577], ["Se", "32h", 0.0178, 0.2514, 0.5889]], "relaxed_in": "r²SCAN+rVV10", "starting_structure": "a calculated one from the Materials Project"}, "ground_state": {"method": "r²SCAN+rVV10", "program": "our DFT code", "energy_above_hull_meV_per_atom": 0, "magnetic_order": "none"}, "notes_on_the_results": {"notes": ["VASP then ran HSE06 on four of the defect's structures and on the perfect cell, with the atoms held. Those are the states that were stable in r²SCAN or might become so, and the hybrid hasn't tested any other charge. The valence-band top is the perfect cell's highest level, moved by r²SCAN's step from its k-point to the true top, and the gap of 2.6 eV is HSE06's by our DFT code.", "As the Fermi level rises through the gap, the defect's charge goes from +1 to 0, then −1. (+1/0) lies 1.94 eV above the valence-band top and 0.61 eV below the conduction-band bottom. (0/−1) lies 2.06 eV above the valence-band top and 0.49 eV below the conduction-band bottom.", "Counting from the valence-band top, the study from r²SCAN+rVV10's energies, in the same gap, has (+1/0) at 1.58 eV; (0/−1) unsettled at 2.25 eV. That study's energy at a charge of 0 isn't plain r²SCAN's, whose self-interaction tends to spread a carrier. The trapped electron's energy is taken from its orbital, as calculated in the same structure without that carrier. Not all of that study's levels are settled.", "At a charge of +1, it has 4 Se at 2.52 to 2.58 Å, where In had 4 Se at 2.55 to 2.63 Å. At a charge of 0, with one unpaired electron and 81% of the atoms' spin on one Sn and three Se, it has 4 Se at 2.67 to 2.73 Å, where In had 4 Se at 2.55 to 2.63 Å. At a charge of −1, it has 4 Se at 2.81 to 2.89 Å and 1 In at 3.40 Å, where In had 4 Se at 2.55 to 2.63 Å and 1 In at 3.43 Å, and lies 0.3 Å off the site.", "With self-interaction taken out, the study in r²SCAN traps an electron 0.97 eV from the conduction-band bottom, at a charge of 0. Methods can differ by half an eV or more on such a carrier, even on one structure.", "The charge 0 is stable by only 0.06 eV, which is within this method's error, so it may not be stable at all. HSE06 often makes so wide a gap too narrow, by a few tenths of an eV or, in the widest, by over 2 eV, so levels may lie further from one edge or both than is given, and one just inside the true gap may be missed."]}, "run_times": {"this_property": ["Our DFT code, r²SCAN single point, 2 runs (56 atoms): 53 s (2×2×2 k-mesh) and 74 s (3×3×3 k-mesh) on 4 vCPUs (Intel Xeon 6975P-C).", "Our DFT code, r²SCAN single point with band energies, 3 runs (56 atoms): from 82 s (3×3×3 k-mesh, bands at 4 k-points) to 6.0 min (2×2×2 k-mesh, bands at 12 k-points) on 4 vCPUs, summing to 11 min.", "Our DFT code, HSE06 single point with band energies (56 atoms, 4 k-points, bands at 2 k-points): 10 min on 32 vCPUs (AMD EPYC).", "Our DFT code, r²SCAN DFPT Γ-point phonons, permittivity and Born charges with their ground state (56 atoms, 16 k-points, further k-points of its own for the field's response): 14 min on 16 vCPUs (AMD EPYC).", "pydefect, finite-size charge corrections, 18 runs: 2 to 3 s each on 4 vCPUs (Intel Xeon), summing to 37 s.", "Its runs, timed or not, include those on the perfect crystal, and the semilocal search for the defect's structures."]}}